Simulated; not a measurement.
{"formula": "CsCuPuCl6", "space_group": "C2", "property": "Bader charges", "method": {"name": "r²SCAN+U+rVV10 (U = 3 eV on Cu), with Bader's analysis of the density", "program": "our DFT code", "known_error": "In our tests on over 100 crystals, our DFT code's and VASP's mean charges of an element differed by 0.01 e in the median, and by about 0.3 e at most, in perchlorates, where our DFT code's match a calculation with all the electrons."}, "notes": ["A Bader charge is not an oxidation state: in a salt it's usually smaller, and in an alloy it also counts how the atoms share the space.", "Our own script averages the atoms' charges, and gives any maximum of the density on a bond between two like atoms of a non-metal or metalloid to those atoms.", "The values leave out spin–orbit coupling.", "The remaining notes are on the crystal's structure and ground state.", "A partly filled 5f shell has several states in r²SCAN, and a calculation can end in one that is up to 0.1 eV per atom above the lowest, with another gap and another ranking of the magnetic orders.", "r²SCAN puts the filled 5f levels of plutonium too high and the empty ones too low, so the real gap may be much wider than r²SCAN's, as it was by 1.5 to 2 eV in our tests of three dioxides.", "r²SCAN+U+rVV10 can choose the wrong magnetic order, or give one to a crystal that really has none."], "caution": "The crystal's structure or ground state is in some doubt; see the notes after the results.", "values": {"mean_charges_e": {"Cs": 0.89, "Cu": 0.66, "Pu": 2.23, "Cl": -0.63}, "mean_basin_volumes_Å3": {"Cs": 37.5, "Cu": 14.4, "Pu": 18.1, "Cl": 32.5}}, "structure": {"cell": {"a": 8.479, "b": 9.606, "c": 6.875, "beta": 106.13}, "sites": [["Cs", "2a", 0, 0, 0], ["Cu", "2b", 0, 0.189, 0.5], ["Pu", "2b", 0, 0.5283, 0.5], ["Cl", "4c", 0.0845, 0.3285, 0.7765], ["Cl", "4c", 0.1152, 0.698, 0.7908], ["Cl", "4c", 0.2016, 0.0171, 0.5396]], "relaxed_in": "r²SCAN+U+rVV10 (U = 3 eV on Cu)", "starting_structure": "a calculated one from the Alexandria database"}, "ground_state": {"method": "r²SCAN+U+rVV10", "program": "our DFT code", "energy_above_hull_meV_per_atom": 33, "magnetic_order": "ferromagnetic", "kind_of_order_is_decided_in_this_method": false}, "notes_on_the_results": {"notes": ["The remaining notes are on the crystal's structure and ground state.", "The crystal's relaxation moved far from the starting structure.", "The crystal's relaxation began in space group P312 with 9 atoms in the primitive cell, and didn't keep that symmetry.", "The ground state's moments on plutonium are the spins alone, without the orbital moments that spin–orbit coupling brings. The real moments on plutonium, and their order, may be quite different, or they may vanish.", "The magnetic order is undecided, since the lowest states are too close to rank with confidence."]}, "run_times": {"this_property": ["Our DFT code, r²SCAN+U+rVV10 single point with Bader charges (9 atoms, 144 k-points, spin-polarised): 63 s on 16 vCPUs (Intel Xeon)."]}}